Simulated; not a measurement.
{"formula": "C5H6O4Zn", "space_group": "P2/c", "property": "Bader charges", "method": {"name": "r²SCAN+rVV10, with Bader's analysis of the density", "program": "our DFT code", "known_error": "In our tests on over 100 crystals, our DFT code's and VASP's mean charges of an element differed by 0.01 e in the median, and by about 0.3 e at most, in perchlorates, where our DFT code's match a calculation with all the electrons."}, "notes": ["Sites are numbered by element in the order of the structure's list, and are given only where an element's atoms differ by 0.05 e or more.", "A Bader charge is not an oxidation state: in a salt it's usually smaller, and in an alloy it also counts how the atoms share the space.", "Our own script averages the atoms' charges, and gives any maximum of the density on a bond between two like atoms of a non-metal or metalloid to those atoms.", "The remaining notes are on the crystal's structure and ground state.", "The gap in r²SCAN+rVV10 is typically 20 to 30% too narrow, by our tests."], "caution": "The crystal's structure or ground state is in some doubt; see the notes after the results.", "structure": {"cell": {"a": 13.613, "b": 4.729, "c": 9.09, "beta": 89.23}, "sites": [["Zn", "4g", 0.2471, 0.0186, 0.5032], ["H", "4g", 0.03, 0.2404, 0.4075], ["H", "4g", 0.0413, 0.2873, 0.6759], ["H", "4g", 0.1136, 0.2521, 0.2622], ["H", "4g", 0.3769, 0.4472, 0.6037], ["H", "4g", 0.4568, 0.1593, 0.5931], ["H", "4g", 0.4637, 0.3818, 0.3308], ["C", "2e", 0, 0.573, 0.25], ["C", "2f", 0.5, 0.5192, 0.25], ["C", "4g", 0.0703, 0.388, 0.3361], ["C", "4g", 0.1419, 0.4549, 0.9301], ["C", "4g", 0.3534, 0.1411, 0.7675], ["C", "4g", 0.4226, 0.3079, 0.6706], ["O", "4g", 0.1302, 0.1915, 0.9476], ["O", "4g", 0.2126, 0.4175, 0.4903], ["O", "4g", 0.2832, -0.0034, 0.2108], ["O", "4g", 0.3646, 0.1396, 0.9053]], "relaxed_in": "r²SCAN+rVV10", "starting_structure": "a measured one from the Crystallography Open Database"}, "values": {"mean_charges_e": {"Zn": 1.39, "H": 0.05, "C": 0.67, "O": -1.26}, "charges_of_unlike_sites_e": {"H1": 0.07, "H2": 0.01, "H3": 0.06, "H4": 0.08, "H5": 0.07, "H6": 0.02, "C1": 0.05, "C2": 0.05, "C3": -0.01, "C4": 1.67, "C5": 1.65, "C6": -0.02}, "mean_basin_volumes_Å3": {"Zn": 10.5, "H": 6.2, "C": 7.1, "O": 15.7}}, "ground_state": {"method": "r²SCAN+rVV10", "program": "our DFT code", "energy_above_hull_meV_per_atom": 105, "magnetic_order": "none"}, "notes_on_the_results": {"notes": ["The remaining notes are on the crystal's structure and ground state.", "Its volume ends 5% smaller than in the measured structure from which it began."]}, "run_times": {"this_property": ["Our DFT code, r²SCAN+rVV10 single point with Bader charges (64 atoms, 60 k-points): 33 s on 16 vCPUs (AMD EPYC)."]}}